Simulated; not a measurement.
{"formula": "NaHg2GaF8", "space_group": "P2/m", "property": "refractive index and optical absorption", "method": {"name": "r²SCAN by independent particles, moved to HSE06's gap, without excitons, local fields, phonons or spin–orbit coupling", "program": "dft", "known_error": "In our tests on 54 crystals with direct gaps over 1.2 eV, it missed the refractive index measured below the gap by 3% on average, while Abbe numbers were about a quarter too high, and absorption near the edge was often only half the measured."}, "notes": ["If p, d or f levels of Hg form a band edge, spin–orbit coupling mixes them, which can brighten a weak or forbidden transition, though not one that parity forbids, and can shrink the spread between polarisations.", "The onsets share the error of HSE06's gap. In our tests on 31 oxides and halides of Zn, Cd, Ga, In, Ge, Sn or Sb, HSE06's gap was nearly always narrower than the measured one, by 0.55 eV on average.", "The remaining notes are on the crystal's structure and ground state.", "The gap of a halide in r²SCAN is typically 25 to 35% too narrow, by our tests.", "With spin–orbit coupling a gap in r²SCAN is usually too narrow, so it needn't be nearer the real one than the gap without."], "caution": "Some of these results are doubtful; see the notes after them.", "values": {"refractive_index_at_long_wavelengths": 1.56, "electronic_permittivity": 2.43, "refractive_index_at_589_nm": 1.58, "refractive_index_at_589_nm_by_polarisation": {"at 36° from c": 1.56, "at 35° from a": 1.57, "along b": 1.6}, "birefringence_at_long_wavelengths": 0.037, "birefringence_at_589_nm": 0.04, "abbe_number": 43, "onset_of_direct_absorption_at_1_per_μm_eV": 4.65, "onset_above_band_gap_eV": 0.78, "onset_of_direct_absorption_at_10_per_μm_eV": 5.81, "direct_absorption_at_589_nm_per_μm": 0, "efficiency_of_an_ideal_solar_cell_0.5_μm_thick_by_direct_absorption_percent": 0.0}, "structure": {"cell": {"a": 4.994, "b": 6.937, "c": 5.034, "beta": 90.47}, "sites": [["Na", "1a", 0, 0, 0], ["Hg", "2l", 0.5, 0.2533, 0.5], ["Ga", "1b", 0, 0.5, 0], ["F", "2m", 0.2784, 0, 0.3299], ["F", "2n", 0.2492, 0.5, 0.2963], ["F", "4o", 0.1974, 0.2992, 0.8417]], "relaxed_in": "r²SCAN", "starting_structure": "a calculated one from the Alexandria database"}, "ground_state": {"method": "r²SCAN", "program": "dft", "energy_above_hull_meV_per_atom": 42, "magnetic_order": "none"}, "notes_on_the_results": {"notes": ["Every transition is moved up by 1.37 eV, which makes the least direct gap 3.88 eV, as in HSE06. That is also its band gap, to within 0.02 eV.", "The transition across r²SCAN's least direct gap, at Γ, is forbidden or nearly so: its Kane energy 2|p|²/m is under 0.01 eV. The first transition at that point whose mean Kane energy is 1 eV or more lies 1.60 eV higher.", "Direct absorption that is under 1 per μm, but can still matter in a thick piece, begins at the least direct gap of 3.88 eV.", "Some polarisation reaches 1 per μm at 4.58 eV, and at 5.01 eV all of them do, a spread of 0.43 eV. The first polarisation lies at 44° from a and the last at 41° from a, 84° apart.", "Up to 11 eV, the mean ε₂, smoothed by 0.1 eV, has peaks of 1.5 at 7.6 eV and 1.2 at 9.0 eV.", "Spin–orbit coupling, which is left out, narrows the least direct gap by 0.11 eV, and may move the onsets by as much."]}, "run_times": {"this_property": ["HSE06 single point with band energies (12 atoms, 60 k-points, bands at 7 k-points): 16 s on 16 vCPUs (Intel Xeon).", "r²SCAN single point with independent-particle optics (12 atoms, 96 k-points, 48-point k-mesh for the optics, 97 bands, k·p interpolation between the k-points): 46 s on 4 vCPUs (Intel Xeon).", "r²SCAN single point with independent-particle optics (12 atoms, 96 k-points, 1 k-point for the optics, 20 empty bands): 22 s on 4 vCPUs (Intel Xeon).", "Together these used 8.8 vCPU-minutes."]}}